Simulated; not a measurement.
{"formula": "CaY2ScCo", "space_group": "P4/mmm", "property": "altermagnetism and spin splitting", "method": {"name": "r²SCAN", "program": "dft", "known_error": "Its classing of a given order agreed with a second analysis for all 137 antiferromagnets in our tests, so it is as sure as the calculated order and structure."}, "notes": ["The remaining notes are on the crystal's structure and ground state.", "r²SCAN puts the magnetic metals Cr, Fe and Co too low in energy beside many of their compounds, so one that has been made can seem unstable, most of all where that element is among its competing phases.", "r²SCAN can give a metal moments that are too large, or that the real one lacks, and can choose the wrong order."], "values": {"is_altermagnet": false, "largest_spin_moment_within_a_sphere_μB": 0.59}, "structure": {"cell": {"a": 5.389, "c": 4.925}, "sites": [["Ca", "1a", 0, 0, 0], ["Y", "2e", 0, 0.5, 0.5], ["Sc", "1c", 0.5, 0.5, 0], ["Co", "1d", 0.5, 0.5, 0.5]], "relaxed_in": "r²SCAN", "starting_structure": "a calculated one from the Alexandria database"}, "ground_state": {"method": "r²SCAN", "program": "dft", "energy_above_hull_meV_per_atom": 147, "magnetic_order": "antiferromagnetic"}, "notes_on_the_results": {"notes": ["In the calculated order, spins are parallel out to 4.92 Å, and opposed in half of the Co–Co pairs at 5.39 Å and in half at 7.30 Å. The real crystal's pattern can be another.", "It isn't an altermagnet, since a translation takes one spin's atoms to the other's, which makes the two spins' bands the same at every k-point. None of the orders that were searched is one."]}}